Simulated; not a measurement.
{"fragment": "RhCp(CO)2", "formula": "RhC7H5O2", "abbreviations": {"Cp": "cyclopentadienyl, C5H5"}, "face": "Rh(111)", "about": "Part of a network of reactions for the thermal atomic layer deposition of Rh on itself. The slab was cut from the crystal at rev-vdW-DF2's lattice (a = 3.811 Å), and is 6.6 Å thick, with its lowest 50% of atoms held. In rev-vdW-DF2's tests of this slab with Cl, CO and an adatom, a finer k-mesh than the energies' moved an energy of adsorption by up to 0.01 eV (0.6%), a wider cell (where the site was the same) by 0.04 eV (2.1%), and more held layers by 0.06 eV (3.0%), where the percentages are of those energies' mean size. The clean slab has no moment in rev-vdW-DF2, but r²SCAN+rVV10 has a magnetic state that is 3 meV an atom lower, which isn't used.", "method": "Plane-wave PAW DFT. rev-vdW-DF2 made the structures and vibrations, from starts that learned potentials proposed, and r²SCAN+rVV10, optB88-vdW and RPBE are single points on those structures. optB88-vdW is close kin to rev-vdW-DF2, so their agreement shows little, and RPBE has no dispersion, so it binds large fragments too weakly. A star marks what is adsorbed. Each fragment is alone in its cell on a clean face, where a film that grows is crowded and rough. Energies are electronic, with no zero-point energy unless they say so. The slab is Rh100, with its lowest 50 atoms held, in a cell of 1.57 nm² by 25 Å, with a dipole correction. Its k-mesh is 2×2 shifted for structures and 3×3 for energies, which are extrapolated from a Gaussian smearing of 0.2 eV. Each energy had a search for lower electronic states. rev-vdW-DF2's also tested for a magnet, and the other methods have spin only where it found one. Free molecules and solids were relaxed in rev-vdW-DF2 too, in cells and meshes of their own, and each method has one cutoff for them and the slab. Atoms count as bonded within 1.22 times the sum of their covalent radii plus 0.1 Å, and hollows of different stacking aren't told apart. Wavenumbers are with the slab held still, so by the reduced mass the stretch of a bond to one of its atoms is too low, by up to about half where that atom is much the lighter.", "search": "The learned potential PET-MAD relaxed 64 starts, which were made by bringing the free molecule down onto the face, and as that could put its centre on the slab, 48 more that were docked. It then tried 32 changes to the lowest. Another learned potential relaxed 96 more starts. DFT relaxed 3 of the proposed structures.", "known_errors": ["Against 9 binding energies of H, O and small molecules on Ru, Rh and Ir, derived from measurements, the mean absolute error was 0.33 eV (29% of the mean size) in rev-vdW-DF2, 0.49 (43%) in r²SCAN+rVV10, 0.33 (29%) in optB88-vdW and 0.29 (25%) in RPBE. In rev-vdW-DF2, all of them were too strong. RPBE's error is mostly that of NH₃ and two alkanes, which it binds too weakly or not at all. In rev-vdW-DF2, 7 differences between them of over 0.2 eV (0.61 on average) were 25% off, and 100% had the right sign. So rev-vdW-DF2 missed our pass mark (0.2 eV and 25%, with differences under 50% off and 85% right in sign). Trends between faces are barely tested. No measured case had a halogen, a precursor or a large ligand, or was on Mo or a compound.", "In all 26 whole reactions that were checked against tabulated enthalpies (of metal halides, carbonyls and RuO₄), all four methods put the way from the gaseous precursor to the film too far uphill, by a mean 1.6 to 1.9 eV a molecule (47% to 57% of the mean size). Their spread doesn't show this error, and how it's shared among the steps is unknown.", "A random 75 early fragments were searched again, about three times as hard and from another seed. In rev-vdW-DF2 that found a state over 0.1 eV lower (3% of a mean formation energy) in 6 of them, by at most 0.8 eV. The larger ones among them had had about 50 to 65 starts on PET-MAD, where later ones have 112."], "first_starts_that_became_something_else_on_PET-MAD": {"RhCp(CO)* + CO*": 7}, "adsorption_energy_eV": {"reaction": "RhCp(CO)2(g) → RhCp(CO)2*", "rev-vdW-DF2": -3.17, "r²SCAN+rVV10": -3.64, "optB88-vdW": -3.18, "RPBE": -1.42, "range": "2.22 eV, 78% of their mean size (0.47 eV without RPBE)", "signs": "agree"}, "formation_energy_eV": {"reaction": "Rh(solid) + 7 CH4(g) + 2 H2O(g) → RhCp(CO)2* + 13.5 H2(g)", "rev-vdW-DF2": 6.98, "r²SCAN+rVV10": 7.8, "optB88-vdW": 6.79, "RPBE": 9.17, "range": "2.38 eV, 31% of their mean size (1.01 eV without RPBE)", "signs": "agree"}, "desorption": {"about": "Whole, by detailed balance with an ideal gas, assuming that every collision sticks with no barrier, on 15 sites a nm². It may react sooner. The adsorbate's atoms vibrate harmonically on a rigid slab, with imaginary modes and those under 50 cm⁻¹ raised to that, which understates the entropy of what is loosely bound.", "°C": [200, 300, 400], "rev-vdW-DF2_zero_point_change_on_adsorbing_eV": -0.02, "free_energy_of_adsorption_at_10_Pa_eV": {"rev-vdW-DF2": [-1.77, -1.49, -1.2], "r²SCAN+rVV10": [-2.24, -1.95, -1.67], "optB88-vdW": [-1.78, -1.49, -1.21], "RPBE": [-0.02, 0.27, 0.55]}, "log10_rate_constant_per_s": {"rev-vdW-DF2": [-15.1, -9.4, -5.4], "r²SCAN+rVV10": [-20.1, -13.5, -8.9], "optB88-vdW": [-15.2, -9.4, -5.4], "RPBE": [3.6, 6.1, 7.8], "range": [23.7, 19.6, 16.7], "range_without_RPBE": [5.0, 4.1, 3.5]}}, "in_rev-vdW-DF2": {"bonded": "Rh to 3 Rh; C to 1 Rh (×2)", "bonds_to_the_slab_Å": {"Rh1–Rh(s)": [2.64, 2.72, 2.74], "C12–Rh(s)": [1.93], "C14–Rh(s)": [1.93]}, "own_bonds_Å": {"Rh1–C2": 2.3, "Rh1–C4": 2.31, "C2–C4": 1.43, "Rh1–C6": 2.25, "C4–C6": 1.43, "Rh1–C8": 2.25, "C6–C8": 1.44, "Rh1–C10": 2.26, "C2–C10": 1.44, "C8–C10": 1.42, "Rh1–C12": 2.09, "C12–O13": 1.18, "Rh1–C14": 2.08, "C14–O15": 1.18}, "bader_charge_e": -0.07, "bader_charges_e": {"Rh1": 0.42, "C2": -0.08, "C4": -0.07, "C6": -0.08, "C8": -0.07, "C10": -0.07, "C12": 0.83, "O13": -1.1, "C14": 0.82, "O15": -1.1}, "work_function_eV": {"clean": 5.42, "with_it": 4.81}, "d_band_centre_of_the_bonded_atoms_when_clean_eV": -1.77, "largest_move_of_a_slab_atom_Å": 0.21, "wavenumbers_cm-1": "36 46 55 58 79 99 119 135 217 223 262 274 309 329 365 400 443 462 510 546 557 779 798 802 808 834 892 905 986 998 1033 1043 1103 1245 1318 1329 1395 1413 1784 1801 3113 3130 3141 3148 3162", "structure_Å": "Rh1 0.00 0.00 2.28; C2 1.10 1.69 3.38; H3 1.22 2.70 2.97; C4 2.02 0.61 3.23; H5 2.97 0.64 2.70; C6 1.46 -0.53 3.90; H7 1.91 -1.51 3.96; C8 0.23 -0.13 4.52; H9 -0.43 -0.77 5.11; C10 0.00 1.23 4.18; H11 -0.87 1.82 4.46; C12 -0.49 -2.03 2.09; O13 -0.75 -2.82 2.92; C14 -2.02 0.46 2.07; O15 -2.88 0.55 2.88; Rh(s) -1.61 0.65 0.19; Rh(s) -0.21 -1.76 0.20; Rh(s) 1.15 0.63 -0.01"}, "run_times": ["a search for a fragment's poses with the learned potential PET-MAD (115 atoms): 945 s on 16 vCPUs (AMD EPYC).", "relaxations with a learned potential, and not DFT (115 atoms): 22 s on one shared H100.", "rev-vdW-DF2 relaxation of a slab, 4 runs (100 to 115 atoms): 59 to 924 s each on 16 vCPUs (AMD EPYC).", "rev-vdW-DF2 single point on a slab, with a search for lower electronic states, 3 runs (100 to 115 atoms): 37 to 790 s each on 16 vCPUs (AMD EPYC).", "r²SCAN+rVV10 single point on a slab, with a search for lower electronic states, 2 runs (100 to 115 atoms): 320 to 352 s each on 16 vCPUs (AMD EPYC).", "optB88-vdW single point on a slab, with a search for lower electronic states, 2 runs (100 to 115 atoms): 75 to 116 s each on 16 vCPUs (AMD EPYC).", "RPBE single point on a slab, with a search for lower electronic states, 2 runs (100 to 115 atoms): 57 to 79 s each on 16 vCPUs (AMD EPYC).", "rev-vdW-DF2 force constants of an adsorbate by finite differences in the DFT code, 3 runs (115 atoms): 874 to 978 s each on 16 vCPUs (AMD EPYC)."]}